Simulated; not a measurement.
{"formula": "Rb2PaBr4Cl2", "space_group": "C2/m", "property": "magnetic ordering temperature, exchange couplings and magnons", "method": {"name": "r²SCAN+rVV10 fit to collinear orders' energies, with a classical Monte Carlo", "program": "The DFT code and UppASD 6.0.2", "known_error": "Our tests had too few crystals with such spins to give its error."}, "notes": ["These values belong to the calculated collinear order, which may well not be the real one, and another order would have others.", "The couplings are from the energies of collinear orders, with the relaxed crystal held. 14 runs were made, in cells of up to 36 atoms. The k-meshes have 9 to 18 points.", "The Curie–Weiss temperature is much rougher than an ordering temperature, and can have the wrong sign where couplings compete.", "With the same couplings, quantum spins S would have mean-field and Curie–Weiss temperatures (S + 1)/S times as large as these classical ones.", "The remaining notes are on the crystal's structure and ground state.", "Few compounds of Pa have been made, so a missing competing phase is likelier than usual.", "A partly filled 5f shell has several states in r²SCAN, and a calculation can end in one that is up to 0.1 eV per atom above the lowest, with another gap and another ranking of the magnetic orders.", "r²SCAN puts the filled 5f levels of protactinium too high and the empty ones too low, so the real gap may be much wider than r²SCAN's, as it was by 1.5 to 2 eV in our tests of three dioxides.", "With spin–orbit coupling a gap in r²SCAN+rVV10 is usually too narrow, so it needn't be nearer the real one than the gap without.", "r²SCAN+rVV10 can choose the wrong magnetic order, or give one to a crystal that really has none."], "caution": "Some of these results are doubtful; see the notes after them.", "values": {"curie_temperature_K": null}, "structure": {"cell": {"a": 12.766, "b": 7.732, "c": 6.19, "beta": 95.55}, "sites": [["Rb", "4i", 0.3401, 0, 0.7221], ["Pa", "2a", 0, 0, 0], ["Br", "8j", 0.0999, 0.261, 0.7802], ["Cl", "4i", 0.1596, 0, 0.2971]], "relaxed_in": "r²SCAN+rVV10", "starting_structure": "a calculated one from the Alexandria database"}, "ground_state": {"method": "r²SCAN+rVV10", "program": "dft", "energy_above_hull_meV_per_atom": 0, "magnetic_order": "ferromagnetic", "kind_of_order_is_decided_in_this_method": false}, "notes_on_the_results": {"notes": ["Because of the f moments of Pa, none of the figures below is given as a value.", "They are fitted to E = −Σ J e·e over pairs of unit vectors, so a positive J favours parallel spins. There are 4 couplings, out to 9.3 Å, which take in those of longer bonds. The fit misses the energies by 0.00 meV per spin, where those energies span 0.17 meV per spin. The spins are Pa 1.0 μB, by the orders' net moments. Spin–orbit coupling is left out, and the functional describes the f moments of Pa badly, so what follows may be far from the truth. One of the orders lies 0.17 meV per spin below the calculated order.", "The chief couplings in meV, each with the first atom's number of such neighbours: Pa–Pa −0.01 (2 at 6.19 Å), −0.02 (4 at 7.46 Å), −0.05 (2 at 7.73 Å), 0.00 (4 at 9.29 Å).", "All of one atom's couplings add up to: Pa −0.22 meV.", "Cooled in UppASD, the model ends in a spiral with a period of about 9.0 Å, 0.18 meV per spin below this order. In that state the Pa–Pa pairs at 7.46 Å that are parallel in this order have a mean cosine of −0.26, and the Pa–Pa pairs at 7.73 Å that are parallel in this order have a mean cosine of −0.86.", "In a classical Monte Carlo (UppASD) the cooled state orders at 0.26 K, against 0.53 K in mean field. That state isn't the collinear order that was calculated. The Curie–Weiss temperature is −0.85 K for these classical spins.", "The remaining notes are on the crystal's structure and ground state.", "The ground state's moments on protactinium are the spins alone, without the orbital moments that spin–orbit coupling brings. The real moments on protactinium, and their order, may be quite different, or they may vanish.", "The magnetic order is undecided, since the lowest states are too close to rank with confidence.", "The gap depends on the order: in r²SCAN+rVV10 and on the same k-points, another state, with opposed spins and no net moment, has a gap that is 0.06 eV wider."]}, "run_times": {"this_property": ["r²SCAN+rVV10 single point, 14 runs (spin-polarised): from 10 s (18 atoms, 18 k-points) to 37 s (36 atoms, 12 k-points) on 16 vCPUs (Intel Xeon), summing to 4.2 min.", "UppASD, classical Heisenberg Monte Carlo temperature scan with the model's ground state (1 spin and 6 couplings per cell, supercells of some thousands of spins): 22 s on 16 vCPUs (AMD EPYC).", "Together these used 73 vCPU-minutes."]}}